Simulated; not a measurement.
{"formula": "Ca3Si2O7", "space_group": "Ima2", "property": "refractive index and optical absorption", "method": {"name": "r²SCAN by independent particles, moved to HSE06's gap, without excitons, local fields, phonons or spin–orbit coupling", "program": "dft", "known_error": "In our tests on 54 crystals with direct gaps over 1.2 eV, it missed the refractive index measured below the gap by 3% on average, while Abbe numbers were about a quarter too high, and absorption near the edge was often only half the measured."}, "notes": ["The onsets share the error of HSE06's gap. In our tests on 19 crystals other than halides to which it gave over 6 eV, HSE06 missed the measured gap, mostly an edge of absorption, by 0.65 eV on average, and was usually too narrow.", "The remaining notes are on the crystal's structure and ground state.", "The gap in r²SCAN is typically 20 to 30% too narrow, by our tests."], "values": {"refractive_index_at_long_wavelengths": 1.65, "electronic_permittivity": 2.73, "refractive_index_at_589_nm": 1.67, "birefringence_at_long_wavelengths": 0.001, "birefringence_at_589_nm": 0.001, "abbe_number": 64, "onset_of_direct_absorption_at_1_per_μm_eV": 6.95, "onset_above_band_gap_eV": 0.51, "onset_of_direct_absorption_at_10_per_μm_eV": 7.71, "direct_absorption_at_589_nm_per_μm": 0, "efficiency_of_an_ideal_solar_cell_0.5_μm_thick_by_direct_absorption_percent": 0.0}, "measured": ["Measured: refractive index 1.648 (kilchoanite, at 589 nm, middle principal value).", "Measured: refractive index 1.65 (kilchoanite, at 589 nm, greatest principal value).", "Measured on Ca3Si2O7 (rankinite, P21/c): size of the birefringence 0.009 (single crystal, at 589 nm)."], "structure": {"cell": {"a": 21.97, "b": 5.084, "c": 11.436}, "sites": [["Ca", "4a", 0, 0, 0], ["Ca", "4b", 0.25, 0.0011, 0.2984], ["Ca", "8c", 0.1043, 0.5031, 0.23], ["Ca", "8c", 0.1682, 0.5032, 0.5231], ["Si", "4a", 0, 0, 0.2527], ["Si", "4b", 0.25, 0.5728, 0.1092], ["Si", "8c", 0.1004, 0.0588, 0.4204], ["O", "4b", 0.25, 0.2473, 0.6095], ["O", "4b", 0.25, 0.7078, 0.9779], ["O", "8c", 0.041, 0.1878, 0.3429], ["O", "8c", 0.0419, 0.6788, 0.6716], ["O", "8c", 0.0917, 0.1931, 0.5476], ["O", "8c", 0.0962, 0.7426, 0.4156], ["O", "8c", 0.1589, 0.1983, 0.3584], ["O", "8c", 0.1912, 0.7032, 0.176]], "relaxed_in": "r²SCAN", "starting_structure": "a measured one from the Crystallography Open Database"}, "ground_state": {"method": "r²SCAN", "program": "dft", "energy_above_hull_meV_per_atom": 1, "magnetic_order": "none"}, "notes_on_the_results": {"notes": ["Every transition is moved up by 1.08 eV, which makes the least direct gap 6.49 eV, as in HSE06. The band gap in HSE06 is 6.43 eV, and without phonons nothing is absorbed between the two.", "The transition across r²SCAN's least direct gap, at Γ, is forbidden or nearly so: its Kane energy 2|p|²/m is under 0.01 eV. The first transition at that point whose mean Kane energy is 1 eV or more lies 0.47 eV higher.", "Direct absorption that is under 1 per μm, but can still matter in a thick piece, begins at the least direct gap of 6.49 eV.", "Some polarisation reaches 1 per μm at 6.84 eV, and at 7.05 eV all of them do, a spread of 0.21 eV. By axis, it is first reached at 6.84 eV along a, 7.05 eV along b and 6.94 eV along c.", "Up to 13 eV, the mean ε₂, smoothed, has a peak of 3.6 at 10.3 eV."]}, "run_times": {"this_property": ["HSE06 single point with band energies (48 atoms, 15 k-points, bands at 2 k-points): 95 s on 16 vCPUs (Intel Xeon).", "r²SCAN single point with independent-particle optics, 2 runs (48 atoms, 40 k-points): 39 s (1 k-point for the optics, 148 empty bands) and 13 min (199 empty bands) on 16 vCPUs.", "Together these used 3.9 vCPU-hours."]}}